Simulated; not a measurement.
{"formula": "Cu2Au8Zn3", "space_group": "Cmmm", "property": "orbital make-up of the electronic states", "method": {"name": "r²SCAN, with Löwdin's projections of the states", "program": "our DFT code", "known_error": "In our tests on 61 crystals, our DFT code and VASP agreed within 0.05 eV on a centre and 1 point on a share nine times in ten, but another choice of orbitals often changes a share by 10 to 60% of itself, and typically moves a centre by 0.1 eV, or by 0.3 for an early metal's d and 0.7 for a metal's p."}, "notes": ["Our DFT code projects the states on free atoms' orbitals, made orthogonal by Löwdin's method, and our own script averages over energy, so counts and shares are approximate.", "A shell's centre is the mean energy of the middle 80% of its filled states, over all its element's atoms, and its marks are the means around their 10% and 90% points. Its count includes its share of the bonds, so a formally empty shell has one too.", "In our tests against measurement (in arXiv:1505.05245 and arXiv:2007.11150), r²SCAN put the d states of Zn and Cd 1.6 to 3.2 eV too high.", "Energies are from the Fermi level, and states are counted down to −12 eV, or −17 for Zn 3d. A shell may have gaps between its marks, so its centre is a mean and needn't be a level. Weight in a distant band can pull a mark far out, and the centre too.", "Densities of states are of both spins, and are converged to about 5%, except beside narrow peaks and in dips. Those at the Fermi level are averaged over about 0.1 eV, so beside a steep edge they take in its tail.", "These states are calculated without spin–orbit coupling, which would split Au 5d."], "caution": "Some of these results are doubtful; see the notes after them.", "structure": {"cell": {"a": 8.977, "b": 11.102, "c": 4.514}, "sites": [["Cu", "4i", 0, 0.247, 0], ["Au", "4j", 0, 0.1281, 0.5], ["Au", "4j", 0, 0.3738, 0.5], ["Au", "8p", 0.2415, 0.3737, 0], ["Zn", "2a", 0, 0, 0], ["Zn", "4h", 0.2547, 0, 0.5]], "relaxed_in": "r²SCAN", "starting_structure": "a calculated one from the Alexandria database"}, "values": {"filled_shells": {"Cu 3d": {"electrons_per_atom": 9.8, "centre_eV": -2.54, "lower_mark_eV": -4.7, "upper_mark_eV": -1.7}, "Au 5d": {"electrons_per_atom": 9.8, "centre_eV": -4.63, "lower_mark_eV": -6.4, "upper_mark_eV": -2.8}, "Zn 3d": {"electrons_per_atom": 10.0, "centre_eV": -7.79, "lower_mark_eV": -8.1, "upper_mark_eV": -6.5}}, "states_at_the_fermi_level_per_eV_per_atom": 0.25, "mean_states_per_eV_per_atom_in_ranges_from_the_fermi_level": {"−1.5 to 0 eV": 0.3, "−0.3 to 0 eV": 0.27, "0 to 0.3 eV": 0.27, "0 to 1.5 eV": 0.29}, "shares_at_the_fermi_level_percent": {"Au 5d": 14, "Cu 3d": 6, "Zn 3d": 1, "the rest": 79}, "states_at_the_fermi_level_per_eV_per_atom_of_its_element": {"Cu 3d": 0.1, "Au 5d": 0.057, "Zn 3d": 0.005}}, "ground_state": {"method": "r²SCAN", "program": "our DFT code", "energy_above_hull_meV_per_atom": 81, "magnetic_order": "none"}, "notes_on_the_results": {"notes": ["Within 1.5 eV of the Fermi level the density of states, per eV and atom and averaged over about 0.1 eV, is highest (0.51) at the lower end of that range. Within 1.5 eV of the Fermi level it is lowest (0.25) at the Fermi level.", "The rest of the states lies in shells that aren't named, such as most elements' outer s, or in no orbital, as between the atoms. At the Fermi level it is so large that the named shells are a poor description. Most metals' empty p shells aren't projected on, so their neighbours' counts and shares take in part of that weight."]}, "run_times": {"this_property": ["Our DFT code, r²SCAN single point with density of states (13 atoms, 200 k-points, 1,500-point k-mesh for the density of states): 79 s on 16 vCPUs (Intel Xeon)."]}}